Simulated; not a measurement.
{"formula": "BiCu3O2(SeO3)2Cl", "space_group": "Pmmn", "property": "relaxed structure and ground state", "method": {"name": "PBE0", "program": "dft", "in_general": "The crystal is relaxed with density functional theory in a plane-wave PAW code, using PBE0, a hybrid functional with a quarter of exact exchange, with spin. DFT starts from a learned potential's guess (PET-MAD or PET-OMat) where that lies near the starting structure, and from the starting structure too where the guess goes far. A few collinear magnetic orders are tried wherever a moment survives, and the relaxation keeps the starting symmetry unless such an order lowers it. All this is at 0 K, for perfectly ordered crystals, without zero-point energy, spin–orbit coupling, a Hubbard U or long-range dispersion forces. Here r²SCAN relaxes each crystal first and searches its magnetic orders. PBE0 then relaxes it again on a coarser k-mesh, and its energy is corrected to the usual mesh by the change that r²SCAN shows between the two. In HSE06, where we tested it, that leaves an error of about 2 meV per atom in an insulator, and up to 20 in a metal. Where both functionals give a crystal no moments and a gap of over 0.15 eV, and r²SCAN shows that the coarser mesh displaces its structure, that is corrected in the same way.", "caveats": ["Spin–orbit coupling, which is left out, may narrow this gap. In our tests on 266 insulators with bismuth, pooled over methods from PBE and r²SCAN to hybrids and G₀W₀, it took 0.45 eV off the gap in the median, and up to 1.7."]}, "values": {"volume_Å3_per_atom": 15.08, "density_g_per_cm3": 5.29, "formation_energy_eV_per_atom": -0.891, "band_gap_eV": 3.96, "least_direct_gap_eV": 4.08, "magnetic_order": "ferromagnetic", "net_spin_moment_μB_per_formula_unit": 3.0, "largest_atomic_spin_moment_μB": 0.76}, "structure": {"origin_choice": 2, "cell": {"a": 6.361, "b": 9.671, "c": 7.352}, "sites": [["Bi", "2a", 0.25, 0.25, 0.2359], ["Cu", "2a", 0.25, 0.25, 0.7944], ["Cu", "4c", 0, 0, 0], ["Se", "4e", 0.25, 0.5563, 0.6168], ["Cl", "2b", 0.25, 0.75, 0.1448], ["O", "4e", 0.25, 0.1142, 0.9915], ["O", "4e", 0.25, 0.1159, 0.5949], ["O", "8g", 0.0419, 0.5834, 0.7584]], "relaxed_in": "PBE0", "starting_structure": "a measured one from the Crystallography Open Database", "before_relaxation": {"space_group": "Pmmn", "origin_choice": 2, "cell": {"a": 6.354, "b": 9.63, "c": 7.22}, "sites": [["Bi", "2a", 0.25, 0.25, 0.2416], ["Cu", "2a", 0.25, 0.25, 0.7922], ["Cu", "4c", 0, 0, 0], ["Se", "4e", 0.25, 0.557, 0.6096], ["Cl", "2b", 0.25, 0.75, 0.1488], ["O", "4e", 0.25, 0.1113, 0.9941], ["O", "4e", 0.25, 0.1173, 0.5872], ["O", "8g", 0.0409, 0.5836, 0.7552]]}}, "measured": ["Measured at an unlisted temperature: a = 6.354 Å, b = 9.630 Å and c = 7.220 Å (Pring et al., American Mineralogist 75, 1421, 1990; COD 9001309). The relaxed volume is 2.4% larger. In the measured cell, the relaxed fractional coordinates put every atom within 0.06 Å of its measured place."], "notes_on_the_results": {"notes": ["Relaxed BiCu₃O₂(SeO₃)₂Cl: space group Pmmn, 30 atoms in the primitive cell, 15.08 Å³ per atom, 5.29 g/cm³", "Neighbours: Bi has 8 O (2 at 2.23, 4 at 2.46 and 2 at 2.94 Å). Cu1 and Cu2 have 4 O at 1.94 to 1.97 Å and 2 Cl at 3.08 to 3.21 Å. Se has 3 O (1 at 1.67 and 2 at 1.70 Å) [SeO₃ trigonal pyramid]. Cl has 6 Cu (4 at 3.08 and 2 at 3.21 Å). O1 has 3 Cu (2 at 1.94 and 1 at 1.96 Å) and 1 Bi at 2.23 Å. O2 has 1 Se at 1.67 Å, 1 Cu at 1.96 Å (Se–O–Cu 126°) and 1 Bi at 2.94 Å. O3 has 1 Se at 1.70 Å, 1 Cu at 1.97 Å (Se–O–Cu 126°) and 1 Bi at 2.46 Å. The shortest Cu–Cu distance is 3.18 Å, Cu–Se 3.24 Å and Bi–Cu 3.25 Å.", "The strongest bonds, judged by their lengths, form layers, and the shortest contact between those is Bi–O at 2.94 Å.", "Formation energy: −0.891 eV per atom, from rhombohedral Bi (space group R-3m), fcc Cu (space group Fm-3m), trigonal Se (space group P3_121), Cl₂ molecules and O₂ molecules.", "Magnetism: ferromagnetic, with a net moment of 3.00 μB per formula unit (μ₀M = 0.155 T). The moments within atomic spheres, whose radii are about 0.4 of each atom's shortest bond and so grow with it, are Cu1 0.75, Cu2 0.76, O1 0.19, O2 0.04, O3 0.05 μB. r²SCAN searched the magnetic orders from 18 collinear starts, and its best with opposed spins was then relaxed in PBE0 too. In PBE0 that lies 0.0 meV per Cu above parallel spins, which is too little to rank them. In r²SCAN itself, the best order with opposed spins lies within 0.1 meV per Cu of parallel spins.", "r²SCAN had relaxed the crystal to 14.81 Å³ per atom.", "Band gap (PBE0): 3.96 eV, indirect, from Γ to the zone-boundary point k = (0, 0, 0.5). Both edges belong to the minority spin. The least direct gap within one spin is 4.08 eV, at Γ. Spin–orbit coupling, which is left out, may narrow this gap. In our tests on 266 insulators with bismuth, pooled over methods from PBE and r²SCAN to hybrids and G₀W₀, it took 0.45 eV off the gap in the median, and up to 1.7. On this structure r²SCAN's gap is 1.07 eV, and its least direct gap within one spin is 1.16 eV. Here k is in the reciprocal axes of the conventional cell."]}, "run_times": {"this_calculation": ["The learned potential PET-MAD, first guess at the structure, which DFT may not use (30 atoms): 13 s on 4 vCPUs (AMD EPYC).", "r²SCAN single point, 14 runs: from 19 s (30 atoms, 8 k-points, spin-polarised) to 66 s (30 atoms, 18 k-points, spin-polarised, light settings) on 4 vCPUs, summing to 9.0 min.", "r²SCAN single point, 10 runs (spin-polarised): from 10 s (30 atoms, 18 k-points, light settings) to 99 s (60 atoms, 48 k-points) on 16 vCPUs, summing to 4.6 min.", "r²SCAN relaxation, 5 runs (spin-polarised): from 26 s (30 atoms, 96 k-points, 2 steps) to 62 s (60 atoms, 48 k-points, 2 steps) on 16 vCPUs, summing to 3.2 min.", "PBE0 single point (30 atoms, 8 k-points, spin-polarised): 50 s on 16 vCPUs (AMD EPYC).", "PBE0 single point (60 atoms, 4 k-points, spin-polarised): 83 s on 32 vCPUs (AMD EPYC).", "PBEsol+U single point, 4 runs (spin-polarised): from 17 s (30 atoms, 8 k-points) to 25 s (60 atoms, 4 k-points) on 4 vCPUs, summing to 78 s.", "PBEsol+U search for the lowest filling of the orbitals, 2 runs (spin-polarised, light settings): 26 s (60 atoms, 4 k-points) and 92 s (30 atoms, 8 k-points) on 4 vCPUs (AMD EPYC).", "PBE0 single point (30 atoms, 8 k-points, spin-polarised): 4.1 min on 16 vCPUs (Intel Xeon).", "PBE0 single point (60 atoms, 4 k-points, spin-polarised): 7.0 min on 32 vCPUs (AMD EPYC).", "PBE0 relaxation (30 atoms, 8 k-points, spin-polarised, 7 steps): 3.1 min on 16 vCPUs (AMD EPYC).", "PBE0 relaxation (60 atoms, 4 k-points, spin-polarised, 7 steps): 2.8 min on 32 vCPUs (AMD EPYC).", "r²SCAN single point with band energies, 2 runs (30 atoms, 90 k-points, spin-polarised): 24 s (bands at 20 k-points) and 56 s (bands at 59 k-points) on 16 vCPUs.", "PBE0 single point with band energies (30 atoms, 24 k-points, bands at 2 k-points, spin-polarised): 81 s on 32 vCPUs (AMD EPYC).", "Together these used 12 vCPU-hours."]}}